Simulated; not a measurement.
{"fragment": "MoCl5", "formula": "MoCl5", "covered_by": "I*, 7 in the cell, or 5.6 a nm²", "face": "tetragonal MoSi₂(112)", "about": "Part of a network of reactions for the thermal atomic layer deposition of MoSi2 on itself. The slab was cut from the crystal at rev-vdW-DF2's lattice (a = 3.215, c = 7.867 Å), and is 8.3 Å thick, with its lowest 57% of atoms held and Si outermost. In rev-vdW-DF2 it had the lowest surface energy of 19 endings of 9 low-index faces that aren't polar, each in its smallest cell, at chemical potentials midway between those of the film's equilibria with its two neighbouring solids. In rev-vdW-DF2's tests of this slab with Cl, CO and an adatom, a finer k-mesh than the energies' moved an energy of adsorption by up to 0.02 eV (1.8%), a wider cell (where the site was the same) by 0.03 eV (2.3%), and more held layers by 0.09 eV (7.4%), where the percentages are of those energies' mean size. Its outer atoms shift off their symmetric places, in patterns that lie within 0.02 eV a cell of one another. The film is taken to be this form of the crystal, though it may grow in another, or be amorphous.", "method": "Plane-wave PAW DFT in our DFT code. rev-vdW-DF2 made the structures and vibrations, from starts that learned potentials proposed, and r²SCAN+rVV10, optB88-vdW and RPBE are single points on those structures. optB88-vdW is close kin to rev-vdW-DF2, so their agreement shows little. RPBE has no dispersion, so it binds large fragments too weakly, to the slab and to each other. A star marks what is adsorbed. Energies are electronic, with no zero-point energy unless they say so. PET-MAD ran with D3 dispersion. The slab is Mo24Si60, with its lowest 48 atoms held, in a cell of 1.24 nm² by 30 Å, with a dipole correction. Its k-mesh is 2×2 shifted for structures and 3×3 for energies, which are extrapolated from a Gaussian smearing of 0.2 eV. Each energy had a search for lower electronic states. rev-vdW-DF2's also tested for a magnet, and the other methods have spin only where it found one. In a bond or a structure the slab's atoms are marked (s) and the layer's (l), and z is from the slab's highest atom under the layer alone. Atoms count as bonded within 1.22 times the sum of their covalent radii plus 0.1 Å, and hollows of different stacking aren't told apart. Wavenumbers are with the slab held still, so by the reduced mass the stretch of a bond to one of its atoms is too low, by up to about half where that atom is much the lighter. The layer is held still too, so the stretch of a heavy atom's bond to one of its light atoms can be several times too low. The layer's copies are spectators, and whatever the equation names is added to them. Every structure has that same count, which stay whole on the slab but are arranged anew, and its energy is taken against the layer alone, as its own search arranged it, which needn't be the lowest way. What is added can squeeze the spectators into the rest of a small cell, which can cost more than on a wide face at this coverage. Only a metal atom that is added, bare or in a complex, may bond to spectators, and not if one of its ligands is their like. Any other bond to one counts as another species, and so as another step. Whether such a layer would form, or last at a process's temperature, isn't tested here.", "the_layer_alone_in_rev-vdW-DF2": {"copies_by_their_bonds": {"I to 1 Si": 6, "I to 1 Mo and 2 Si": 1}, "it_rebuilds_the_face": "It moves atoms of the slab by up to about 1.0 Å."}, "known_errors": ["Against 9 binding energies of H, O and small molecules on Ru, Rh and Ir, derived from measurements, the mean absolute error was 0.33 eV (29% of the mean size) in rev-vdW-DF2, 0.49 (43%) in r²SCAN+rVV10, 0.33 (29%) in optB88-vdW and 0.29 (25%) in RPBE. In rev-vdW-DF2, all of them were too strong. RPBE's error is mostly that of NH₃ and two alkanes, which it binds too weakly or not at all. In rev-vdW-DF2, 7 differences between them of over 0.2 eV (0.61 on average) were 25% off, and 100% had the right sign. So rev-vdW-DF2 missed our pass mark (0.2 eV and 25%, with differences under 50% off and 85% right in sign). Trends between faces are barely tested. No measured case had a halogen, a precursor or a large ligand, or was on Mo or a compound.", "In all 26 whole reactions that were checked against tabulated enthalpies (of metal halides, carbonyls and RuO₄), all four methods put the way from the gaseous precursor to the film too far uphill, by a mean 1.6 to 1.9 eV a molecule (47% to 57% of the mean size). Their spread doesn't show this error, and how it's shared among the steps is unknown.", "That check is of clean faces. Among spectators only two values were checked, water's binding among O on Ru and CO's barrier to burning among O on Rh (with 0.44 of a layer, against the measured 0.5), and the mean absolute error was 0.18 eV (20% of the mean size) in rev-vdW-DF2, 0.33 (37%) in r²SCAN+rVV10, 0.18 (21%) in optB88-vdW and 0.27 (30%) in RPBE. These are too few for a pass.", "A lower arrangement may exist. A fragment that is no step's reactant has seldom had such a start.", "Of 161 random states and tops on covered faces, a search twice as long from another seed found one lower by over 0.1 eV for 29 (18%), by 1.12 eV at most, and only a higher one for 25. It found one for 1 of the 2 that had none.", "In 14 random cases with no spin in the narrower cells, VASP's r²SCAN+rVV10 gave the saddles' heights over their two ends within 0.008 eV of this program's on average (1.0% of their mean size), and 0.04 eV at worst."], "search": "The learned potential PET-MAD relaxed 112 starts, and then 96 changes to the lowest. The starts brought the free molecule down onto the layer or into a hole in it, or took its poses from the clean face, so a lower form may lie behind a barrier. Some were set aside, as two spectators came within bonding distance (21 starts); one of the slab's atoms left its site (14 starts); it broke up (2 starts); a spectator rose out of contact with the slab (2 starts). Another learned potential relaxed the lowest again. DFT relaxed 7 of the proposed structures.", "reaction": "MoCl5(g) → MoCl5*", "its_energy_eV": {"covered": {"rev-vdW-DF2": -1.12, "r²SCAN+rVV10": -1.43, "optB88-vdW": -1.25, "RPBE": 0.84, "range": "2.27 eV, 196% of their mean size (0.31 eV without RPBE)", "signs": "differ, but only by RPBE's"}, "clean": {"rev-vdW-DF2": -3.49, "r²SCAN+rVV10": -3.75, "optB88-vdW": -3.44, "RPBE": -1.91}}, "rise_from_the_clean_face_eV": {"rev-vdW-DF2": 2.37, "r²SCAN+rVV10": 2.32, "optB88-vdW": 2.19, "RPBE": 2.75, "range": "0.56 eV, 23% of their mean size (0.18 eV without RPBE)", "signs": "agree"}, "entrance": "PET-MAD pressed the molecule through the layer onto the slab and lifted it off in several ways, and DFT relaxed only the highest point of the lowest one or two, with the height of its centre held and springs that keep its bonds from stretching far, which can raise it. A point whose layer then moved by over 0.8 Å is passed over, so the easiest way in may be lower. It lay 2.2 Å from the slab, and at -0.01 eV against the free molecule in rev-vdW-DF2. So no clear barrier over the gas was seen, but the potential may hide one further in. In rev-vdW-DF2 it takes 0.7 eV/Å to hold it there, so it's on a steep slope, and the top lies elsewhere. The layer moved by up to 0.5 Å in that relaxation, so a point further in may lie higher.", "in_rev-vdW-DF2": {"bonded": "Cl to 1 Si; Mo to a spectator's I", "bonded_on_the_clean_face": "Mo to 2 Mo and 2 Si; Cl to 1 Si (×4)", "bonds_to_the_slab_Å": {"Cl5–Si(s)": [2.21]}, "own_bonds_Å": {"Mo1–Cl2": 2.29, "Mo1–Cl3": 2.27, "Mo1–Cl4": 2.37, "Mo1–Cl5": 2.61, "Mo1–Cl6": 2.3}, "bader_charge_e": -0.88, "bader_charges_e": {"Mo1": 1.71, "Cl2": -0.46, "Cl3": -0.44, "Cl4": -0.55, "Cl5": -0.68, "Cl6": -0.46}, "work_function_eV": {"the_layer_alone": 5.22, "with_it": 5.74}, "moment_of_the_cell_μB": 1.84, "to_the_nearest_spectators_Å": ["Mo1–I(l) 2.94", "Cl4–I(l) 3.48", "Cl5–I(l) 3.71"], "structure_Å": "Mo1 0.00 0.00 3.62; Cl2 -1.83 1.12 4.43; Cl3 -0.16 -1.78 5.03; Cl4 -1.25 -1.05 1.90; Cl5 0.37 1.95 1.92; Cl6 1.61 1.16 4.79; Si(s) -0.61 1.98 -0.05; I(l) 2.33 -1.17 2.25; I(l) -3.20 1.72 1.09; I(l) 1.87 5.33 2.25"}, "notes": ["MoCl5* is bound differently on the clean face (Mo to 2 Mo and 2 Si; Cl to 1 Si (×4)), so the two faces' values are of unlike states."], "doubts": ["Some of these results are doubtful; see the notes after them."], "notes_on_the_results": {"doubts": ["MoCl5*, with the layer, moves an atom of the slab by about 1.15 Å, so it doesn't simply lie on the face as that was cut.", "In rev-vdW-DF2 2 of 5 starts of MoCl5* on the clean face didn't stay as they were. The lowest of those became MoCl* + 4 Cl*, 2.13 eV below the given state, which may be short-lived."]}, "run_times": ["a search for a fragment's layers with the learned potential PET-MAD (102 atoms): 2,400 s on 16 vCPUs (AMD EPYC).", "anneals by molecular dynamics, and relaxations with a learned potential, and not DFT (91 atoms): 99 s on one shared H100.", "relaxations with a learned potential, and not DFT, 2 runs (91 to 97 atoms): 2 s each on one shared H100.", "rev-vdW-DF2 relaxation of a slab in our DFT code, 12 runs (91 to 97 atoms): 82 to 834 s each on 16 vCPUs (AMD EPYC, Intel Xeon).", "rev-vdW-DF2 single point on a slab in our DFT code, with a search for lower electronic states, 7 runs (91 to 97 atoms): 32 to 595 s each on 16 vCPUs (AMD EPYC, Intel Xeon).", "a search for a fragment's poses with the learned potential PET-MAD (90 atoms): 1,091 s on 16 vCPUs (AMD EPYC).", "a search for a fragment's poses among spectators with the learned potential PET-MAD (97 atoms): 1,616 s on 16 vCPUs (AMD EPYC).", "r²SCAN+rVV10 single point on a slab in our DFT code, with a search for lower electronic states, 4 runs (91 to 97 atoms): 152 to 916 s each on 16 vCPUs (AMD EPYC, Intel Xeon).", "optB88-vdW single point on a slab in our DFT code, with a search for lower electronic states, 4 runs (91 to 97 atoms): 70 to 397 s each on 16 vCPUs (AMD EPYC, Intel Xeon).", "RPBE single point on a slab in our DFT code, with a search for lower electronic states, 4 runs (91 to 97 atoms): 124 to 590 s each on 16 vCPUs (AMD EPYC, Intel Xeon).", "rev-vdW-DF2 force constants of an adsorbate by finite differences in our DFT code (97 atoms): 1,886 s on 16 vCPUs (Intel Xeon).", "rev-vdW-DF2 relaxation with a molecule's height held in our DFT code, with the learned potential PET-MAD choosing the steps, 2 runs (97 atoms): 205 to 420 s each on 16 vCPUs (AMD EPYC, Intel Xeon)."]}